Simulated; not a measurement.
{"material": "amorphous SiO₂/largely crystalline HfO₂ with an oxide layer of 50% Sc and 50% W", "family": "dipole layers between amorphous silica and largely crystalline hafnia", "design": {"dopant": "W", "codopant": "Sc", "share": 50}, "added_cations_1e14_per_cm2": {"Sc": 3.63, "W": 3.63}, "method": "Learned potentials made this structure. NEP89 quenched the two films, and PET-MAD relaxed them, and then, with every mass set to 25 u, melted the middle of the stack at 5000 K, held it at 3200 K for 4.5 ps, cooled it to 1400 K in 9 ps and then to 100 K, and relaxed it. r²SCAN at 500 eV (PAW, Γ point, dipole correction) then relaxed it for up to 12 steps, towards 0.12 eV/Å. Atoms tagged 0 stayed where the potentials put them, and those tagged 2 moved as one body. The undoped stacks' and crystalline oxides' values were calculated beforehand in the DFT code, with the same PAW files. A threshold shift is the vacuum step of a blank, which is the same stack with a layer of HfO₂, less this stack's.", "check_against_measurements": "This method missed its check: for six elements, differences between mean shifts were 0.32 V off, where 0.25 was allowed and predicting no change gives 0.44. That supports a large change's direction, and not its size. The other quantities are unchecked. Measured with Sc alone, in other stacks: −0.05 V for a whole film of its oxide, with fixed charge taken out (Adachi et al., ECS Transactions 11(4), 157, 2007). No measured shift was compared for W.", "limits": "There is no silicon channel, gate metal or fixed charge, and the layer was put at the interface by hand. The potentials have no explicit long-range electrostatics. PET-MAD's energies favour large dipoles more than r²SCAN's do, so it probably exaggerates differences between layers. The slab's free faces can set its gap. The melt's height is fixed by an assumed volume for each oxide, which the added thickness mostly repeats.", "note": "This is one small glass. Its step scatters from glass to glass by 0.6 to 1.2 V, depending on the layer, so only the mean of many is a prediction. A state's shares are as the DFT code divides it among the atoms, and another division would give other shares.", "zero_of_the_shifts": "The blank only adds HfO₂ to HfO₂, which should shift nothing, yet its vacuum step lies 0.26 ± 0.05 V from that of the stack with no layer, for an unknown cause. So the zero of these shifts is unsure by about that much, and those from the blank were mostly more negative than the measured ones. This layer's mean shift is negative from the blank and positive from the stack with no layer, so the calculation doesn't show which way it moves a threshold.", "threshold_shift_of_all_cells_V": {"mean": -0.121, "standard_error": 0.074, "cells": 128, "mean_from_the_stack_with_no_layer": 0.144}, "r2SCAN": {"vacuum_step_hafnia_less_silica_eV": -2.785, "slab_gap_eV": 2.913, "highest_filled_state_shares": {"Si": 0.04, "O": 0.94, "Hf": 0.0, "Sc": 0.02, "W": 0.01}, "lowest_empty_state_shares": {"Si": 0.0, "O": 0.39, "Hf": 0.04, "Sc": 0.08, "W": 0.49}, "threshold_shift_V": 0.383, "largest_force_left_eV_per_angstrom": 0.305, "dopants": {"Sc": {"effective_coordination_number": 5.11, "oxygen_bond_angstrom": 2.08, "share_of_its_oxygens_on_Si": 0.32, "share_of_its_oxygens_on_Hf": 0.63}, "W": {"effective_coordination_number": 4.12, "oxygen_bond_angstrom": 1.809, "share_of_its_oxygens_on_Si": 0.17, "share_of_its_oxygens_on_Hf": 0.5}}, "Si_O_Si_bridges": 43, "oxygens_on_one_Si": 10, "O_O_bonds": 0}, "structure_from_the_learned_potentials": {"cell_angstrom": [10.5, 10.5, 30.0], "elements": "Si O O O O O Si Si Si O O Si O O O O Si O Si O O Si Si O O O Si O O Si O O Si Si O Si O Si O O Si Si Si O O O O O Si O O O O O O O O O Si O O O Si O Si O Si O O O Si O Hf Hf Hf O O O O O O O O O O O O Hf Hf Hf O O Hf Hf Hf O Hf Hf O Hf Hf O O O O O Hf O O O Hf Hf O Hf O O O Hf O Hf O O O O O O O O Hf O O O O O O Hf Hf Hf O Hf O O O O O O O Sc O Sc O O W O O O O W O O Sc O O O O O O W W Sc", "tags": "11100010111010010101100000010100011110001100100101010010101101101001010122221122211221111112112221212121112211112111221221111222221221212221112211111111111111111111111111", "positions_angstrom": [[9.483, 4.464, 11.42], [9.129, 5.1, 9.972], [4.519, 0.616, 10.515], [1.648, 9.165, 5.792], [3.771, 7.743, 5.414], [7.476, 1.032, 6.055], [3.995, 1.695, 11.684], [8.667, 5.42, 8.469], [6.255, 5.508, 11.712], [10.301, 0.274, 12.856], [6.562, 4.502, 10.437], [5.131, 8.196, 6.202], [10.478, 8.434, 11.782], [7.151, 5.95, 8.349], [3.136, 3.356, 7.358], [6.884, 7.03, 11.501], [9.757, 3.975, 6.446], [9.458, 5.652, 12.474], [4.71, 3.02, 7.33], [5.103, 2.872, 11.576], [2.005, 4.326, 9.48], [0.182, 9.459, 6.408], [2.316, 7.725, 6.111], [6.136, 0.165, 8.078], [9.752, 8.157, 6.071], [8.655, 4.036, 7.635], [6.038, 0.501, 6.518], [2.219, 9.89, 12.129], [9.465, 2.635, 5.641], [1.86, 3.865, 11.031], [4.958, 1.707, 6.392], [1.26, 6.576, 5.692], [10.224, 6.617, 6.256], [3.376, 9.008, 12.925], [3.889, 1.225, 13.234], [5.996, 2.99, 10.236], [6.539, 2.16, 13.886], [5.891, 5.716, 7.36], [1.317, 1.88, 8.659], [0.708, 3.971, 7.163], [5.976, 0.33, 9.717], [3.285, 6.473, 11.553], [0.189, 0.71, 8.818], [9.818, 6.382, 7.828], [7.615, 9.036, 12.746], [0.458, 9.828, 7.984], [9.933, 0.17, 5.693], [6.907, 1.633, 10.137], [9.016, 1.282, 6.409], [2.626, 2.467, 11.27], [6.062, 6.858, 6.186], [0.254, 0.229, 10.351], [9.345, 1.273, 8.03], [4.539, 5.926, 8.251], [3.416, 7.308, 10.124], [2.402, 7.455, 7.721], [8.584, 7.291, 14.781], [9.585, 5.311, 5.518], [0.585, 9.909, 11.73], [2.26, 5.247, 11.751], [4.741, 8.423, 7.772], [4.917, 8.926, 12.374], [0.048, 1.244, 14.099], [5.104, 2.772, 8.874], [6.422, 8.664, 11.778], [5.697, 9.625, 5.695], [1.774, 3.389, 8.228], [0.322, 3.575, 11.337], [5.662, 4.224, 6.76], [4.698, 5.785, 11.838], [3.788, 7.325, 8.528], [6.488, 9.422, 10.335], [4.441, 4.582, 24.146], [7.941, 9.834, 24.164], [6.191, 1.918, 23.049], [7.941, 0.802, 22.771], [2.726, 7.484, 20.907], [0.431, 4.174, 16.095], [6.193, 8.54, 24.533], [4.442, 3.329, 22.561], [7.945, 8.584, 22.578], [4.695, 5.259, 19.626], [8.647, 2.721, 18.653], [6.189, 5.729, 24.578], [6.188, 0.483, 24.585], [8.022, 10.482, 18.655], [6.231, 2.7, 20.822], [2.74, 6.233, 19.182], [4.558, 8.748, 20.503], [6.14, 6.386, 18.722], [6.127, 9.928, 20.474], [4.441, 0.802, 22.764], [9.616, 6.197, 19.347], [0.938, 3.559, 20.469], [4.441, 9.836, 24.161], [0.941, 0.803, 22.764], [0.941, 4.583, 24.151], [8.095, 3.459, 20.48], [4.444, 8.581, 22.577], [2.732, 1.054, 14.867], [7.94, 4.582, 24.149], [0.9, 7.382, 19.082], [2.691, 0.486, 24.582], [7.694, 5.093, 19.388], [2.891, 0.018, 16.944], [2.549, 4.726, 20.551], [2.693, 7.172, 23.058], [9.688, 3.29, 24.524], [9.764, 2.151, 20.898], [2.335, 7.922, 16.803], [4.34, 3.427, 20.404], [0.936, 8.864, 20.419], [9.694, 8.542, 24.534], [7.856, 8.926, 20.474], [6.791, 4.833, 13.075], [8.01, 4.199, 15.292], [7.942, 6.057, 22.766], [9.69, 1.92, 23.053], [4.367, 7.649, 18.716], [9.693, 7.173, 23.059], [2.693, 5.73, 24.579], [2.914, 9.946, 20.113], [9.657, 9.956, 20.595], [9.668, 7.464, 20.94], [2.582, 2.16, 20.881], [2.692, 3.29, 24.516], [0.937, 3.33, 22.567], [9.692, 0.485, 24.586], [2.691, 1.919, 23.047], [7.941, 3.33, 22.564], [5.36, 10.105, 17.498], [9.691, 5.73, 24.579], [0.943, 6.055, 22.765], [6.19, 7.367, 20.846], [0.942, 8.58, 22.577], [7.726, 3.959, 17.207], [0.941, 9.837, 24.16], [6.192, 7.172, 23.057], [6.19, 3.288, 24.518], [2.731, 0.967, 18.782], [9.761, 4.743, 20.784], [8.844, 5.904, 17.222], [4.443, 6.055, 22.76], [2.691, 8.542, 24.531], [9.69, 8.522, 17.01], [1.4, 2.118, 13.906], [0.819, 10.251, 18.703], [3.977, 8.753, 16.519], [7.664, 9.719, 15.968], [9.762, 0.974, 19.232], [0.704, 0.27, 15.332], [2.857, 5.136, 17.376], [8.291, 7.529, 16.472], [6.462, 7.473, 16.822], [1.145, 2.39, 18.628], [3.404, 9.458, 14.532], [2.65, 2.546, 16.356], [1.646, 3.81, 17.22], [8.475, 3.261, 11.966], [4.182, 2.261, 18.825], [8.975, 7.556, 12.666], [7.982, 7.629, 18.919], [0.731, 4.862, 18.75], [6.956, 1.98, 16.757], [9.231, 2.115, 14.366], [6.085, 4.875, 17.401], [2.874, 7.477, 12.755], [7.786, 3.286, 13.712], [6.971, 0.256, 17.197], [1.024, 9.35, 16.832]]}, "structure_after_r2SCAN": {"cell_angstrom": [10.5, 10.5, 30.0], "elements": "Si O O O O O Si Si Si O O Si O O O O Si O Si O O Si Si O O O Si O O Si O O Si Si O Si O Si O O Si Si Si O O O O O Si O O O O O O O O O Si O O O Si O Si O Si O O O Si O Hf Hf Hf O O O O O O O O O O O O Hf Hf Hf O O Hf Hf Hf O Hf Hf O Hf Hf O O O O O Hf O O O Hf Hf O Hf O O O Hf O Hf O O O O O O O O Hf O O O O O O Hf Hf Hf O Hf O O O O O O O Sc O Sc O O W O O O O W O O Sc O O O O O O W W Sc", "tags": "11100010111010010101100000010100011110001100100101010010101101101001010122221122211221111112112221212121112211112111221221111222221221212221112211111111111111111111111111", "positions_angstrom": [[9.503, 4.471, 11.392], [9.142, 5.146, 9.975], [4.525, 0.648, 10.497], [1.648, 9.165, 5.792], [3.771, 7.743, 5.414], [7.476, 1.032, 6.055], [4.03, 1.754, 11.638], [8.667, 5.42, 8.469], [6.235, 5.527, 11.643], [10.333, 0.27, 12.857], [6.576, 4.522, 10.385], [5.131, 8.196, 6.202], [10.544, 8.443, 11.713], [7.151, 5.95, 8.349], [3.136, 3.356, 7.358], [6.864, 7.052, 11.444], [9.757, 3.975, 6.446], [9.427, 5.62, 12.487], [4.71, 3.02, 7.33], [5.157, 2.907, 11.551], [1.994, 4.358, 9.464], [0.182, 9.459, 6.408], [2.316, 7.725, 6.111], [6.136, 0.165, 8.078], [9.752, 8.157, 6.071], [8.655, 4.036, 7.635], [6.038, 0.501, 6.518], [2.249, 9.937, 12.093], [9.465, 2.635, 5.641], [1.871, 3.908, 11.014], [4.958, 1.707, 6.392], [1.26, 6.576, 5.692], [10.224, 6.617, 6.256], [3.4, 9.063, 12.897], [3.951, 1.31, 13.193], [6.032, 3.0, 10.201], [6.612, 2.277, 13.917], [5.891, 5.716, 7.36], [1.317, 1.88, 8.659], [0.708, 3.971, 7.163], [5.972, 0.348, 9.69], [3.275, 6.514, 11.543], [0.189, 0.71, 8.818], [9.818, 6.382, 7.828], [7.67, 9.097, 12.577], [0.458, 9.828, 7.984], [9.933, 0.17, 5.693], [6.926, 1.631, 10.12], [9.016, 1.282, 6.409], [2.667, 2.529, 11.236], [6.062, 6.858, 6.186], [0.248, 0.26, 10.355], [9.345, 1.273, 8.03], [4.539, 5.926, 8.251], [3.414, 7.348, 10.125], [2.402, 7.455, 7.721], [8.52, 7.588, 14.526], [9.585, 5.311, 5.518], [0.614, 9.934, 11.705], [2.243, 5.293, 11.747], [4.741, 8.423, 7.772], [4.95, 8.97, 12.373], [0.098, 1.327, 14.023], [5.104, 2.772, 8.874], [6.416, 8.69, 11.707], [5.697, 9.625, 5.695], [1.774, 3.389, 8.228], [0.338, 3.589, 11.323], [5.662, 4.224, 6.76], [4.682, 5.799, 11.797], [3.788, 7.325, 8.528], [6.437, 9.407, 10.258], [4.559, 5.302, 23.84], [8.059, 10.554, 23.858], [6.309, 2.637, 22.743], [8.059, 1.522, 22.466], [2.842, 8.167, 20.549], [0.732, 4.722, 15.543], [6.31, 9.26, 24.227], [4.56, 4.049, 22.255], [8.063, 9.304, 22.273], [4.794, 5.966, 19.345], [8.701, 3.292, 18.403], [6.307, 6.449, 24.273], [6.306, 1.203, 24.279], [8.189, 11.042, 18.349], [6.306, 3.385, 20.534], [3.0, 7.017, 18.724], [4.714, 9.514, 20.219], [6.301, 7.0, 18.46], [6.305, 10.643, 20.21], [4.559, 1.521, 22.458], [9.697, 6.789, 19.026], [1.024, 4.19, 20.156], [4.558, 10.556, 23.855], [1.058, 1.523, 22.459], [1.059, 5.303, 23.845], [8.187, 4.082, 20.198], [4.561, 9.301, 22.272], [2.772, 1.252, 14.785], [8.057, 5.301, 23.844], [0.972, 7.963, 18.722], [2.809, 1.206, 24.276], [7.775, 5.739, 19.196], [3.069, 0.263, 16.74], [2.541, 5.41, 19.971], [2.81, 7.892, 22.752], [9.805, 4.01, 24.218], [9.852, 2.8, 20.622], [2.726, 8.118, 16.894], [4.39, 4.092, 20.067], [1.048, 9.459, 20.103], [9.812, 9.262, 24.229], [8.001, 9.58, 20.165], [6.778, 4.861, 13.004], [8.219, 4.464, 15.095], [8.06, 6.777, 22.46], [9.808, 2.64, 22.747], [4.645, 8.375, 18.481], [9.81, 7.893, 22.753], [2.811, 6.45, 24.273], [3.057, 10.636, 19.779], [9.8, 10.617, 20.333], [9.794, 8.123, 20.617], [2.704, 2.908, 20.638], [2.81, 4.01, 24.211], [1.054, 4.05, 22.261], [9.81, 1.205, 24.28], [2.809, 2.639, 22.742], [8.058, 4.05, 22.258], [5.524, 10.69, 17.275], [9.809, 6.45, 24.273], [1.06, 6.774, 22.459], [6.348, 8.083, 20.573], [1.059, 9.3, 22.271], [7.779, 4.5, 16.971], [1.059, 10.557, 23.854], [6.31, 7.892, 22.752], [6.308, 4.008, 24.212], [2.82, 1.575, 18.324], [9.882, 5.408, 20.494], [8.79, 6.448, 16.96], [4.56, 6.775, 22.454], [2.809, 9.262, 24.225], [9.861, 8.897, 16.582], [1.422, 2.233, 13.775], [0.925, 10.74, 18.393], [4.326, 9.098, 16.389], [7.803, 10.176, 15.68], [9.912, 1.593, 18.95], [0.82, 0.423, 15.266], [2.925, 5.497, 17.17], [8.322, 8.088, 16.163], [6.45, 8.081, 16.54], [1.155, 2.877, 18.446], [3.428, 9.572, 14.479], [2.548, 2.754, 16.349], [1.62, 4.322, 16.928], [8.474, 3.252, 11.881], [4.274, 2.852, 18.554], [8.971, 7.575, 12.44], [8.113, 8.272, 18.588], [0.479, 5.228, 18.235], [7.017, 2.516, 16.579], [9.288, 2.2, 14.326], [6.162, 5.47, 17.156], [2.91, 7.525, 12.755], [7.856, 3.392, 13.634], [7.133, 0.781, 16.898], [1.255, 9.529, 16.753]]}, "run_times": ["melt and quench of 2 cells with the learned potential PET-MAD, 64 runs (170 atoms): 4,254 to 5,451 s each on 4 vCPUs (AMD EPYC).", "r²SCAN relaxation, 128 runs (170 atoms): 150 to 1,060 s each on 16 vCPUs (AMD EPYC, Intel Xeon).", "HSE06 single point, 4 runs (170 atoms): 448 to 1,343 s each on 16 vCPUs (AMD EPYC, Intel Xeon)."]}